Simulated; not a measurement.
{"fragment": "MoO2Cl2", "formula": "MoO2Cl2", "covered_by": "Si*, 21 in the cell, or 16.9 a nm²", "face": "tetragonal MoSi₂(112)", "about": "Part of a network of reactions for the thermal atomic layer deposition of MoSi2 on itself. The slab was cut from the crystal at rev-vdW-DF2's lattice (a = 3.215, c = 7.867 Å), and is 8.3 Å thick, with its lowest 57% of atoms held and Si outermost. In rev-vdW-DF2 it had the lowest surface energy of 19 endings of 9 low-index faces that aren't polar, each in its smallest cell, at chemical potentials midway between those of the film's equilibria with its two neighbouring solids. In rev-vdW-DF2's tests of this slab with Cl, CO and an adatom, a finer k-mesh than the energies' moved an energy of adsorption by up to 0.02 eV (1.8%), a wider cell (where the site was the same) by 0.03 eV (2.3%), and more held layers by 0.09 eV (7.4%), where the percentages are of those energies' mean size. Its outer atoms shift off their symmetric places, in patterns that lie within 0.02 eV a cell of one another. The film is taken to be this form of the crystal, though it may grow in another, or be amorphous.", "method": "Plane-wave PAW DFT in our DFT code. rev-vdW-DF2 made the structures and vibrations, from starts that learned potentials proposed, and r²SCAN+rVV10, optB88-vdW and RPBE are single points on those structures. optB88-vdW is close kin to rev-vdW-DF2, so their agreement shows little. RPBE has no dispersion, so it binds large fragments too weakly, to the slab and to each other. A star marks what is adsorbed. Energies are electronic, with no zero-point energy unless they say so. PET-MAD ran with D3 dispersion. The slab is Mo24Si60, with its lowest 48 atoms held, in a cell of 1.24 nm² by 27.5 Å, with a dipole correction. Its k-mesh is 2×2 shifted for structures and 3×3 for energies, which are extrapolated from a Gaussian smearing of 0.2 eV. Each energy had a search for lower electronic states. rev-vdW-DF2's also tested for a magnet, and the other methods have spin only where it found one. In a bond or a structure the slab's atoms are marked (s) and the layer's (l), and z is from the slab's highest atom under the layer alone. Atoms count as bonded within 1.22 times the sum of their covalent radii plus 0.1 Å, and hollows of different stacking aren't told apart. Wavenumbers are with the slab held still, so by the reduced mass the stretch of a bond to one of its atoms is too low, by up to about half where that atom is much the lighter. The layer is held still too, so the stretch of a heavy atom's bond to one of its light atoms can be several times too low. The layer serves as the surface. Its atoms stay near their places in the lowest arrangement found in which all touch the slab, and none of the slab's moves by over about 1.8 Å. Each energy is taken against that layer alone. Whatever the equation names is added to the whole layer. Whether such a layer would form, or last at a process's temperature, isn't tested here.", "the_layer_alone_in_rev-vdW-DF2": {"copies_by_their_bonds": {"Si to 1 Si": 10, "Si to 1 Mo and 2 Si": 5, "Si to 1 Mo and 3 Si": 2, "no bond to the slab": 2, "Si to 1 Mo and 1 Si": 1, "Si to 1 Mo and 4 Si": 1}, "contacts_of_bonding_length_between_copies": {"Si–Si": 33}, "it_rebuilds_the_face": "It moves atoms of the slab by up to about 1.6 Å."}, "known_errors": ["Against 9 binding energies of H, O and small molecules on Ru, Rh and Ir, derived from measurements, the mean absolute error was 0.33 eV (29% of the mean size) in rev-vdW-DF2, 0.49 (43%) in r²SCAN+rVV10, 0.33 (29%) in optB88-vdW and 0.29 (25%) in RPBE. In rev-vdW-DF2, all of them were too strong. RPBE's error is mostly that of NH₃ and two alkanes, which it binds too weakly or not at all. In rev-vdW-DF2, 7 differences between them of over 0.2 eV (0.61 on average) were 25% off, and 100% had the right sign. So rev-vdW-DF2 missed our pass mark (0.2 eV and 25%, with differences under 50% off and 85% right in sign). Trends between faces are barely tested. No measured case had a halogen, a precursor or a large ligand, or was on Mo or a compound.", "In all 26 whole reactions that were checked against tabulated enthalpies (of metal halides, carbonyls and RuO₄), all four methods put the way from the gaseous precursor to the film too far uphill, by a mean 1.6 to 1.9 eV a molecule (47% to 57% of the mean size). Their spread doesn't show this error, and how it's shared among the steps is unknown.", "That check is of clean faces. Among spectators only two values were checked, water's binding among O on Ru and CO's barrier to burning among O on Rh (with 0.44 of a layer, against the measured 0.5), and the mean absolute error was 0.18 eV (20% of the mean size) in rev-vdW-DF2, 0.33 (37%) in r²SCAN+rVV10, 0.18 (21%) in optB88-vdW and 0.27 (30%) in RPBE. These are too few for a pass.", "A lower arrangement may exist. A fragment that is no step's reactant has seldom had such a start.", "Of 161 random states and tops on covered faces, a search twice as long from another seed found one lower by over 0.1 eV for 29 (18%), by 1.12 eV at most, and only a higher one for 25. It found one for 1 of the 2 that had none.", "In 14 random cases with no spin in the narrower cells, VASP's r²SCAN+rVV10 gave the saddles' heights over their two ends within 0.008 eV of this program's on average (1.0% of their mean size), and 0.04 eV at worst."], "search": "The learned potential PET-MAD relaxed 112 starts, and then 96 changes to the lowest. The starts brought the free molecule down onto the layer, and as that could bond its centre to the surface, 72 more were docked. Another learned potential relaxed the lowest again, with more starts. DFT relaxed 4 of the proposed structures.", "reaction": "MoO2Cl2(g) → MoO2Cl2*", "its_energy_eV": {"covered": {"rev-vdW-DF2": -2.29, "r²SCAN+rVV10": -2.72, "optB88-vdW": -2.49, "RPBE": -0.96, "range": "1.76 eV, 83% of their mean size (0.43 eV without RPBE)", "signs": "agree"}, "clean": {"rev-vdW-DF2": -2.96, "r²SCAN+rVV10": -3.25, "optB88-vdW": -3.02, "RPBE": -1.4}}, "rise_from_the_clean_face_eV": {"rev-vdW-DF2": 0.67, "r²SCAN+rVV10": 0.53, "optB88-vdW": 0.53, "RPBE": 0.43, "range": "0.24 eV, 44% of their mean size (0.14 eV without RPBE)", "signs": "agree"}, "in_rev-vdW-DF2": {"bonded": "Mo to 1 Si; O to 1 Si", "bonded_on_the_clean_face": "Mo to 1 Mo and 3 Si; O to 1 Si (×2)", "bonds_to_the_slab_Å": {"Mo1–Si(l)": [2.62], "O5–Si(l)": [1.63]}, "own_bonds_Å": {"Mo1–Cl2": 2.37, "Mo1–Cl3": 2.37, "Mo1–O4": 1.67, "Mo1–O5": 1.94}, "bader_charge_e": -1.29, "bader_charges_e": {"Mo1": 1.92, "Cl2": -0.56, "Cl3": -0.56, "O4": -0.72, "O5": -1.36}, "work_function_eV": {"the_layer_alone": 4.61, "with_it": 5.38}, "moment_of_the_cell_μB": 0.81, "structure_Å": "Mo1 0.00 0.00 4.16; Cl2 -0.47 2.32 4.12; Cl3 2.24 0.56 4.68; O4 -1.00 -0.59 5.36; O5 0.73 -1.55 3.26; Si(l) -1.38 0.04 1.94; Si(l) 1.60 -1.88 1.91"}, "doubts": ["Some of these results are doubtful; see the notes after them."], "notes_on_the_results": {"doubts": ["MoO2Cl2* moves distant atoms of the slab or the layer by up to 1.16 Å, so its energy may include a change of the face itself.", "In rev-vdW-DF2 1 of 5 starts of MoO2Cl2* on the clean face didn't stay as they were. The lowest of those became MoOCl2* + O*, 0.07 eV below the given state, which may be short-lived."]}, "run_times": ["a search for a fragment's layers with the learned potential PET-MAD (113 atoms): 2,237 s on 16 vCPUs (AMD EPYC).", "anneals by molecular dynamics, and relaxations with a learned potential, and not DFT (105 atoms): 147 s on one shared H100.", "relaxations with a learned potential, and not DFT, 2 runs (105 to 110 atoms): 1 to 14 s each on one shared H100.", "rev-vdW-DF2 relaxation of a slab in our DFT code, 9 runs (105 to 110 atoms): 83 to 1,812 s each on 16 vCPUs (AMD EPYC, Intel Xeon).", "rev-vdW-DF2 single point on a slab in our DFT code, with a search for lower electronic states, 5 runs (105 atoms): 18 to 351 s each on 16 vCPUs (AMD EPYC, Intel Xeon).", "a search for a fragment's poses with the learned potential PET-MAD (110 atoms): 1,194 s on 16 vCPUs (Intel Xeon).", "r²SCAN+rVV10 single point on a slab in our DFT code, with a search for lower electronic states, 2 runs (105 atoms): 164 to 304 s each on 16 vCPUs (AMD EPYC, Intel Xeon).", "optB88-vdW single point on a slab in our DFT code, with a search for lower electronic states, 2 runs (105 atoms): 37 to 118 s each on 16 vCPUs (AMD EPYC, Intel Xeon).", "RPBE single point on a slab in our DFT code, with a search for lower electronic states, 2 runs (105 atoms): 39 to 45 s each on 16 vCPUs (AMD EPYC, Intel Xeon).", "rev-vdW-DF2 single point on a slab in our DFT code, with a search for lower electronic states, 2 runs (110 atoms): 324 to 388 s each on 32 vCPUs (Intel Xeon).", "rev-vdW-DF2 force constants of an adsorbate by finite differences in our DFT code (110 atoms): 2,250 s on 16 vCPUs (Intel Xeon).", "r²SCAN+rVV10 single point on a slab in our DFT code, with a search for lower electronic states (110 atoms): 659 s on 32 vCPUs (Intel Xeon).", "optB88-vdW single point on a slab in our DFT code, with a search for lower electronic states (110 atoms): 217 s on 32 vCPUs (Intel Xeon).", "RPBE single point on a slab in our DFT code, with a search for lower electronic states (110 atoms): 202 s on 32 vCPUs (Intel Xeon)."]}